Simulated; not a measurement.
{"series": "Core levels after adsorption of ethyl compounds, EtX, on amorphous HfO₂ with 6.7 F per nm²", "what_changes": "the head group X", "about": "These values are gathered from the members' own records, and the series may have further members that aren't given here. A pair of members is compared in the methods that have both. The methods disagree on it if two put it in opposite orders, each by more than any stated margin, and it's otherwise too close to tell if one is within that margin. Signs are counted likewise. A percentage is null where the mean size is within the margin. Agreement between methods doesn't show that they're right.", "quantities": [{"quantity": "shift of the named atom's line from the free molecule's, in eV", "methods_and_checks": ["Plane-wave PAW DFT in VASP 6.6.1, as the difference of total energies with and without a core hole, corrected on a surface for the hole's periodic images. Each functional takes the same structure, which r²SCAN+rVV10 in our DFT code relaxed, mostly from a learned potential's proposal. Each element's binding energies are tied to one measured line, so the functionals' agreement on their size shows little, and it's their changes between members that test them. The runs have a frozen core, and on our test molecules r²SCAN's 2p shifts of Al, Si, P and S were on average 6 to 7% larger than all-electron PySCF's, by up to 0.6 eV, and some metals' were off by as large a share or more. A small shift whose initial- and final-state parts nearly cancel can be off by a larger one. A member with unlike atoms of an element gives the sort that its note names. Unless the quantity names an element, that atom can be of another element from one member to the next, as the one that binds comes first. Outside metals each face has its own zero, its vacuum level, so a change of binding energy between faces includes that of their potentials, and spectra wouldn't show it as it stands. Members can differ in their site and coverage, and their own records have the known errors."], "members": [{"member": "EtOH", "note": "1s of O in EtOH, bonded to H and C, and to Hf of the surface; counted from free EtOH's O bonded to H and C; its sort is unchecked against measurements", "r²SCAN": 0.48, "HSE06": 0.51, "PBEsol": 0.41}, {"member": "EtSH", "note": "2p3/2 of S in EtSH, bonded to H and C, and to Hf of the surface; counted from free EtSH's S bonded to H and C; its sort is unchecked against measurements", "r²SCAN": 0.43, "HSE06": 0.47, "PBEsol": 0.37}], "agreement": {"margin": 0.1, "all methods": {"on_each_member's_sign": {"agree": 2, "disagree": 0}, "on_each_pair's_order": {"agree": 0, "disagree": 0, "too_close_to_tell": 1}}, "HSE06 against r²SCAN": {"on_each_member's_sign": {"agree": 2, "disagree": 0}, "on_each_pair's_order": {"agree": 0, "disagree": 0, "too_close_to_tell": 1}, "mean_difference": 0.035, "mean_absolute_difference_as_percent_of_the_mean_size": 7.7, "mean_absolute_difference_in_changes_between_members_as_percent_of_their_mean_size": null}, "PBEsol against r²SCAN": {"on_each_member's_sign": {"agree": 2, "disagree": 0}, "on_each_pair's_order": {"agree": 0, "disagree": 0, "too_close_to_tell": 1}, "mean_difference": -0.065, "mean_absolute_difference_as_percent_of_the_mean_size": 14.3, "mean_absolute_difference_in_changes_between_members_as_percent_of_their_mean_size": null}}}, {"quantity": "C 1s binding energy from the clean face's vacuum level, in eV", "methods_and_checks": ["Plane-wave PAW DFT in VASP 6.6.1, as the difference of total energies with and without a core hole, corrected on a surface for the hole's periodic images. Each functional takes the same structure, which r²SCAN+rVV10 in our DFT code relaxed, mostly from a learned potential's proposal. Each element's binding energies are tied to one measured line, so the functionals' agreement on their size shows little, and it's their changes between members that test them. The runs have a frozen core, and on our test molecules r²SCAN's 2p shifts of Al, Si, P and S were on average 6 to 7% larger than all-electron PySCF's, by up to 0.6 eV, and some metals' were off by as large a share or more. A small shift whose initial- and final-state parts nearly cancel can be off by a larger one. A member with unlike atoms of an element gives the sort that its note names. Unless the quantity names an element, that atom can be of another element from one member to the next, as the one that binds comes first. Outside metals each face has its own zero, its vacuum level, so a change of binding energy between faces includes that of their potentials, and spectra wouldn't show it as it stands. Members can differ in their site and coverage, and their own records have the known errors."], "members": [{"member": "EtOH", "note": "1s of C in EtOH, bonded to 2 H, O and C; its sort is unchecked against measurements", "r²SCAN": 292.56, "HSE06": 292.64, "PBEsol": 292.5}, {"member": "EtSH", "note": "1s of C in EtSH, bonded to 2 H, C and S; its sort is unchecked against measurements", "r²SCAN": 291.48, "HSE06": 291.53, "PBEsol": 291.46}], "agreement": {"margin": 0.1, "all methods": {"on_each_member's_sign": {"agree": 2, "disagree": 0}, "on_each_pair's_order": {"agree": 1, "disagree": 0}}, "HSE06 against r²SCAN": {"on_each_member's_sign": {"agree": 2, "disagree": 0}, "on_each_pair's_order": {"agree": 1, "disagree": 0}, "mean_difference": 0.065, "mean_absolute_difference_as_percent_of_the_mean_size": 0.0, "mean_absolute_difference_in_changes_between_members_as_percent_of_their_mean_size": 2.8}, "PBEsol against r²SCAN": {"on_each_member's_sign": {"agree": 2, "disagree": 0}, "on_each_pair's_order": {"agree": 1, "disagree": 0}, "mean_difference": -0.04, "mean_absolute_difference_as_percent_of_the_mean_size": 0.0, "mean_absolute_difference_in_changes_between_members_as_percent_of_their_mean_size": 3.7}}}, {"quantity": "shift from the substrate's own line, of a surface atom that the species has changed, in eV", "methods_and_checks": ["Plane-wave PAW DFT in VASP 6.6.1, as the difference of total energies with and without a core hole, corrected on a surface for the hole's periodic images. Each functional takes the same structure, which r²SCAN+rVV10 in our DFT code relaxed, mostly from a learned potential's proposal. Each element's binding energies are tied to one measured line, so the functionals' agreement on their size shows little, and it's their changes between members that test them. The runs have a frozen core, and on our test molecules r²SCAN's 2p shifts of Al, Si, P and S were on average 6 to 7% larger than all-electron PySCF's, by up to 0.6 eV, and some metals' were off by as large a share or more. A small shift whose initial- and final-state parts nearly cancel can be off by a larger one. A member with unlike atoms of an element gives the sort that its note names. Unless the quantity names an element, that atom can be of another element from one member to the next, as the one that binds comes first. Outside metals each face has its own zero, its vacuum level, so a change of binding energy between faces includes that of their potentials, and spectra wouldn't show it as it stands. Members can differ in their site and coverage, and their own records have the known errors."], "members": [{"member": "EtOH", "note": "4f7/2 of surface Hf bonded to 3 O and 3 F, and to O of the species; its sort is unchecked against measurements", "r²SCAN": 0.68, "HSE06": 0.71, "PBEsol": 0.63}, {"member": "EtSH", "note": "4f7/2 of surface Hf bonded to 3 O and 3 F, and to S of the species; its sort is unchecked against measurements", "r²SCAN": 0.62, "HSE06": 0.65, "PBEsol": 0.58}], "agreement": {"margin": 0.1, "all methods": {"on_each_member's_sign": {"agree": 2, "disagree": 0}, "on_each_pair's_order": {"agree": 0, "disagree": 0, "too_close_to_tell": 1}}, "HSE06 against r²SCAN": {"on_each_member's_sign": {"agree": 2, "disagree": 0}, "on_each_pair's_order": {"agree": 0, "disagree": 0, "too_close_to_tell": 1}, "mean_difference": 0.03, "mean_absolute_difference_as_percent_of_the_mean_size": 4.6, "mean_absolute_difference_in_changes_between_members_as_percent_of_their_mean_size": null}, "PBEsol against r²SCAN": {"on_each_member's_sign": {"agree": 2, "disagree": 0}, "on_each_pair's_order": {"agree": 0, "disagree": 0, "too_close_to_tell": 1}, "mean_difference": -0.045, "mean_absolute_difference_as_percent_of_the_mean_size": 6.9, "mean_absolute_difference_in_changes_between_members_as_percent_of_their_mean_size": null}}}]}